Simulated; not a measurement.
{"material": "ZrO2 with Al on 12.5% of the cation sites and compensating vacancies on 3.12% of the O sites, with the dopants in quasi-random arrangement 3, stress-free", "wanted": "its permittivity, stiffness and piezoelectric constants", "series": ["ZrO2 with 4 Al on cation sites and 2 anion vacancies, in a cell of 32 formula units, stress-free: the dopants' arrangement changes", "ZrO2 with 2n Al on cation sites and n anion vacancies, in a cell of 32 formula units, with the dopants in quasi-random arrangement 3, stress-free: the number n changes", "ZrO2 with 4 X on cation sites and 2 anion vacancies, in a cell of 32 formula units, with the dopants in quasi-random arrangement 3, stress-free: the element X changes"], "method": "Plane-wave PAW DFT in our DFT code, at 0 K, in a neutral periodic cell of 32 formula units, Zr28Al4O62, with a smooth cutoff centred at 570 eV (510 in HSE06). Structures were searched with the learned potential PET-MAD, and relaxed on the forces of r²SCAN+rVV10. The cations are in one fixed quasi-random arrangement. Vacancies and guest anions are on the lowest sites that a search of each stress-free phase found. The search for the tetragonal phase leans against forms in which Hf and Zr lose their eighth bond, so such a form can lie lower. The cell's edges are relaxed and its angles held, but for the monoclinic one. Values in r²SCAN, PBEsol, LDA and HSE06 are each relaxed again in that functional, on its own lattice. Gaps are between the last filled and the first empty level on four k-points that include Γ, after a search for lower electronic states. Optical permittivities and Born charges are by perturbation theory, on k-points that our DFT code refines. The ions' harmonic response, the stiffness and the Berry phases are by finite differences on the k-point (¼, ¼, ¼), and in HSE06 on those four points.", "definitions": "Permittivities are relative and at fixed strain, stiffnesses are at fixed field, and piezoelectric constants are the proper ones. All are those of one domain, with no part from moving walls, hopping defects or a change of phase. Axes 1, 2 and 3 are x, y and z, which lie along or near each cell's a, b and c. In the polar phase a is the long axis, and c points along the polarisation as counted from the fluorite structure. The tetragonal phase has a cell like the fluorite's, and its fourfold axis is that of its largest shift, which is usually a. d33f is along c, with the plane across it clamped. A mean is a third of the trace. The effective polar frequency is that at which one vibration with all the Born charges' strength would give the ions' part of the permittivity. The shifts are means along axis 3, for a field or a strain along it, and linearity is tested only there. Coordinations are Hoppe's effective ones.", "known_errors": ["Mean errors of r²SCAN+rVV10 against measurements at room temperature, with marks that were set beforehand: monoclinic and polar fluorites' static permittivity, 17% on 4 values (mark 25%); bulk yttria-stabilised zirconia's static permittivity, 21% on 4 values (mark 20%) and 44% on 1 change with doping, which misses; doped tetragonal and cubic films' static permittivity, 41% on 6 values (mark 25%), which misses; yttria-stabilised zirconia's optical permittivity, 9% on 1 value (mark 10%).", "For HfO2 and its alloys alone, the sizes were off by these amounts: static permittivity −31 to +145% (8 values).", "For ZrO2 and its alloys alone, the sizes were off by these amounts: static permittivity −11 to +27% (6 values); optical permittivity +9% (1 value).", "Laboratories differ by up to about half on these permittivities. Stiffnesses, piezoelectric constants, strained films and uncompensated vacancies weren't checked against measurements.", "Against denser k-meshes, in one or two doped cells, the semilocal permittivities, stiffnesses and e33 moved by 0.2% at most, and the shears' e by under 2%, but the one k-point splits tetragonal HfO2's two equal principal values by up to 6%.", "In 16 polar cells VASP, along our DFT code's patterns of shifts, differed on average by 2.9% in the ions' part of ε33, 3.7% in e33 and 0.6% in C33.", "In 3 doped hafnias, the standard deviation between two or three quasi-random arrangements was 0 to 2% in the monoclinic phase's mean static permittivity, 1 to 5% in the polar one's, 18 to 39% in the tetragonal one's and 7 to 43% in e33.", "In 5 doped zirconias, the standard deviation between two or three quasi-random arrangements was 0 to 1% in the monoclinic phase's mean static permittivity, 1 to 10% in the polar one's, 2 to 7% in the tetragonal one's and 3 to 32% in e33."], "doubts": ["Some of these results are doubtful; see the notes after them."], "phases": {"polar orthorhombic (Pca2₁)": {"not_found": "It relaxed to a structure nearer to the tetragonal phase. It ended 0.35 Å rms from the pure tetragonal phase, with 4 atoms over 0.7 Å from its sites, and 18% of the way to the antipolar phase."}, "tetragonal (P4₂/nmc)": {"mean_static_permittivity": {"r²SCAN+rVV10": 27.0, "r²SCAN": 27.6, "PBEsol": 29.2, "LDA": 27.6, "HSE06": 26.8}, "static_permittivity's_principal_values": {"r²SCAN+rVV10": [20.0, 29.7, 31.4], "r²SCAN": [20.4, 30.1, 32.4], "PBEsol": [21.2, 32.0, 34.4], "LDA": [20.4, 30.0, 32.4], "HSE06": [20.1, 28.8, 31.5]}, "mean_optical_permittivity": {"r²SCAN+rVV10": 4.78, "r²SCAN": 4.75, "PBEsol": 5.2, "LDA": 5.19, "HSE06": 4.44}, "Hill_bulk_and_shear_moduli_GPa": {"r²SCAN+rVV10": [193, 78]}, "gap_eV": {"r²SCAN+rVV10": 4.32, "r²SCAN": 4.34, "PBEsol": 3.81, "LDA": 3.8, "HSE06": 5.52}, "lattice_constants_A": {"r²SCAN+rVV10": [5.192, 5.058, 5.077], "r²SCAN": [5.212, 5.069, 5.09], "PBEsol": [5.176, 5.05, 5.069], "LDA": [5.124, 5.013, 5.031], "HSE06": [5.194, 5.054, 5.076]}, "share_of_Hf_and_Zr_with_eight_bonds_of_those_that_vacancies_allow": {"r²SCAN+rVV10": 0.57, "r²SCAN": 0.57, "PBEsol": 0.57, "LDA": 0.57, "HSE06": 0.57}, "what_explains_them_in_r²SCAN+rVV10": {"volume_per_cation_site_A3": 33.34, "density_g_per_cm3": 5.688, "by_element": {"Al": {"coordination": 4.6, "bond_A": 1.84, "bader_charge_e": 2.58, "mean_born_charge_e": 3.15, "shift_against_O_pm_per_MV_per_cm": 0.62}, "Zr": {"coordination": 6.5, "bond_A": 2.142, "bader_charge_e": 2.69, "mean_born_charge_e": 5.28, "shift_against_O_pm_per_MV_per_cm": 1.12}, "O": {"coordination": 3.1, "bond_A": 2.091, "bader_charge_e": -1.38, "mean_born_charge_e": -2.59}}, "largest_shear_stress_that_the_held_shape_leaves_GPa": 1.1, "anions'_mean_tetragonal_shift_along_a_b_c_A": [0.3, 0.01, 0.07], "vacancies'_and_guest_anions'_sites": [{"what": "anion vacancy", "bonded_sites": ["Al", "Al", "Zr", "Zr"], "nearest_dopant_A": 2.1, "nearest_vacancy_A": 6.3}, {"what": "anion vacancy", "bonded_sites": ["Al", "Zr", "Zr", "Zr"], "nearest_dopant_A": 2.1, "nearest_vacancy_A": 6.3}], "effective_polar_frequency_per_cm": 281, "ions'_part_of_the_permittivity_33": {"linear": 26.0, "between fields of ±1 MV/cm": 26.1}}}, "monoclinic (P2₁/c)": {"mean_static_permittivity": {"r²SCAN+rVV10": 19.0, "r²SCAN": 19.3, "PBEsol": 19.9, "LDA": 18.9, "HSE06": 18.8}, "static_permittivity's_principal_values": {"r²SCAN+rVV10": [16.0, 19.9, 21.0], "r²SCAN": [16.3, 20.2, 21.4], "PBEsol": [16.7, 20.8, 22.1], "LDA": [15.9, 19.8, 21.1], "HSE06": [16.1, 19.5, 20.7]}, "mean_optical_permittivity": {"r²SCAN+rVV10": 4.65, "r²SCAN": 4.63, "PBEsol": 5.05, "LDA": 5.04, "HSE06": 4.33}, "Hill_bulk_and_shear_moduli_GPa": {"r²SCAN+rVV10": [193, 79]}, "gap_eV": {"r²SCAN+rVV10": 3.97, "r²SCAN": 4.03, "PBEsol": 3.53, "LDA": 3.47, "HSE06": 5.2}, "lattice_constants_A": {"r²SCAN+rVV10": [5.282, 5.123, 5.139], "r²SCAN": [5.299, 5.138, 5.149], "PBEsol": [5.268, 5.114, 5.137], "LDA": [5.22, 5.075, 5.103], "HSE06": [5.284, 5.13, 5.13]}, "what_explains_them_in_r²SCAN+rVV10": {"angles_deg": [90.0, 90.0, 99.5], "volume_per_cation_site_A3": 34.29, "density_g_per_cm3": 5.53, "by_element": {"Al": {"coordination": 5.1, "bond_A": 1.904, "bader_charge_e": 2.59, "mean_born_charge_e": 3.3, "shift_against_O_pm_per_MV_per_cm": 0.68}, "Zr": {"coordination": 6.5, "bond_A": 2.129, "bader_charge_e": 2.68, "mean_born_charge_e": 5.2, "shift_against_O_pm_per_MV_per_cm": 0.58}, "O": {"coordination": 3.2, "bond_A": 2.095, "bader_charge_e": -1.38, "mean_born_charge_e": -2.56}}, "largest_shear_stress_that_the_held_shape_leaves_GPa": 0.6, "vacancies'_and_guest_anions'_sites": [{"what": "anion vacancy", "bonded_sites": ["Al", "Al", "Zr"], "nearest_dopant_A": 2.0, "nearest_vacancy_A": 2.8}, {"what": "anion vacancy", "bonded_sites": ["Al", "Zr", "Zr"], "nearest_dopant_A": 2.0, "nearest_vacancy_A": 2.8}], "effective_polar_frequency_per_cm": 348, "ions'_part_of_the_permittivity_33": {"linear": 15.2, "between fields of ±1 MV/cm": 15.2}}}}, "changes": {"from": "ZrO2 with Al on 12.5% of the cation sites and compensating vacancies on 3.12% of the O sites, stress-free", "the tetragonal phase's mean static permittivity": {"r²SCAN+rVV10": 0.5, "r²SCAN": -0.2, "PBEsol": 1.1, "LDA": 1.6, "HSE06": -0.4, "methods_agree_on_the_sign": "no", "note": "In at least one method the other case's tetragonal cell is far from its pure phase."}, "the monoclinic phase's mean static permittivity": {"r²SCAN+rVV10": -0.5, "r²SCAN": -1.2, "PBEsol": -0.2, "LDA": 0.0, "HSE06": -0.3, "methods_agree_on_the_sign": "too close to tell"}}, "r²SCAN+rVV10_structure_of_the_tetragonal_phase": {"cell_A": [[10.384, 0.0, 0.0], [0.0, 10.117, 0.0], [0.0, 0.0, 10.154]], "fractional_positions": {"Al": "0.0256 0.0198 0.9920; 0.3265 0.2035 0.5145; 0.2557 0.5162 0.2094; 0.7998 0.9814 0.8073", "Zr": "0.0266 0.0253 0.4808; 0.9878 0.2431 0.2177; 0.9845 0.2586 0.7510; 0.9968 0.5080 0.0113; 0.9774 0.5128 0.5138; 0.0049 0.7710 0.2474; 0.0093 0.7708 0.7591; 0.2417 0.0147 0.2287; 0.2494 0.0044 0.7356; 0.2622 0.2681 0.0052; 0.2348 0.4898 0.7437; 0.2508 0.7528 0.9961; 0.2359 0.7255 0.4836; 0.5013 0.9964 0.0002; 0.4920 0.9579 0.4940; 0.5063 0.2597 0.2349; 0.4914 0.2590 0.7603; 0.5075 0.5143 0.9888; 0.4843 0.4746 0.4960; 0.5015 0.7379 0.2397; 0.4806 0.7358 0.7327; 0.7380 0.9893 0.2743; 0.7447 0.2501 0.9904; 0.7658 0.2516 0.4892; 0.7479 0.5045 0.2531; 0.7522 0.5225 0.7601; 0.7554 0.7695 0.0129; 0.7572 0.7676 0.5316", "O": "0.1391 0.1356 0.0903; 0.1153 0.1406 0.3378; 0.1856 0.1263 0.5849; 0.0733 0.1021 0.8366; 0.1172 0.3981 0.1505; 0.0860 0.3915 0.6337; 0.1356 0.3676 0.8840; 0.1521 0.6468 0.1425; 0.0665 0.6462 0.3961; 0.1379 0.6365 0.6408; 0.1011 0.6259 0.8899; 0.0974 0.8969 0.1085; 0.1529 0.8809 0.3595; 0.0941 0.8897 0.6175; 0.1648 0.8671 0.8583; 0.3903 0.1316 0.1234; 0.3640 0.0747 0.3824; 0.4316 0.1061 0.6299; 0.3330 0.1371 0.8671; 0.3603 0.3834 0.1431; 0.4050 0.3149 0.3989; 0.3411 0.3484 0.6351; 0.3885 0.3872 0.8822; 0.3897 0.6239 0.1148; 0.3010 0.5602 0.3727; 0.3805 0.6032 0.6122; 0.3492 0.6292 0.8631; 0.3548 0.8772 0.1253; 0.3973 0.8101 0.3871; 0.3441 0.8588 0.6208; 0.4129 0.8790 0.8693; 0.6496 0.1302 0.1548; 0.6409 0.0899 0.4392; 0.5764 0.1581 0.9109; 0.6041 0.3776 0.1030; 0.6616 0.3449 0.3477; 0.5942 0.3282 0.5999; 0.6350 0.3935 0.8562; 0.6508 0.6290 0.1197; 0.5621 0.5733 0.3430; 0.6312 0.6089 0.6190; 0.6049 0.6516 0.8743; 0.6012 0.8778 0.1328; 0.6381 0.8421 0.3772; 0.6007 0.8622 0.6321; 0.6726 0.9170 0.9013; 0.9019 0.1317 0.0644; 0.8676 0.1284 0.3380; 0.9188 0.1512 0.5869; 0.8076 0.1538 0.8155; 0.8523 0.3738 0.1260; 0.9184 0.3729 0.3773; 0.8354 0.3921 0.6258; 0.8875 0.3873 0.8810; 0.9010 0.6230 0.1458; 0.8133 0.6128 0.4042; 0.8887 0.6428 0.6421; 0.8549 0.6418 0.8906; 0.8474 0.8682 0.1606; 0.8937 0.8782 0.4078; 0.8458 0.8837 0.6736; 0.9193 0.8996 0.9099"}}, "notes_on_the_results": {"doubts": ["In every method the tetragonal cell has distorted with the cell's own period, and only 57% of the Hf and Zr that could have eight bonds keep them. That can halve its permittivity."]}, "run_times": ["one phase's search with PET-MAD, and its r²SCAN+rVV10 relaxations in our DFT code, 5 runs (94 atoms): 697 to 5,703 s each on 8 vCPUs (AMD EPYC, Intel Xeon).", "one phase's search with PET-MAD, and its r²SCAN+rVV10 relaxations in our DFT code (94 atoms): 1,143 s on 4 vCPUs (AMD EPYC).", "r²SCAN+rVV10 relaxations and responses to fields and strains, for 2 phases, in our DFT code (94 atoms): 2,912 s on 16 vCPUs (Intel Xeon).", "the phases relaxed again in r²SCAN, in our DFT code, with steps from PET-MAD (94 atoms): 136 s on 8 vCPUs (AMD EPYC).", "r²SCAN relaxations and responses to fields and strains, for 2 phases, in our DFT code (94 atoms): 623 s on 16 vCPUs (AMD EPYC).", "the phases relaxed again in PBEsol, in our DFT code, with steps from PET-MAD (94 atoms): 193 s on 8 vCPUs (Intel Xeon).", "PBEsol relaxations and responses to fields and strains, for 2 phases, in our DFT code (94 atoms): 825 s on 16 vCPUs (Intel Xeon).", "the phases relaxed again in LDA, in our DFT code, with steps from PET-MAD (94 atoms): 200 s on 8 vCPUs (Intel Xeon).", "LDA relaxations and responses to fields and strains, for 2 phases, in our DFT code (94 atoms): 510 s on 16 vCPUs (AMD EPYC).", "HSE06 relaxations and responses to fields and strains, for 2 phases, in our DFT code (94 atoms): 151 s on one H100."]}